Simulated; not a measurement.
{"material": "amorphous Sb₃₄Ge₁₉Se₂₄Te₂₃", "family": "selector and phase-change alloys", "design": {"base": "Sb", "second": "Ge", "second_percent": 19, "third": "Te", "third_percent": 23, "fourth": "Se", "fourth_percent": 24}, "nominal_atomic_percent": {"Ge": 19.0, "Sb": 34.0, "Se": 24.0, "Te": 23.0}, "method": "One cell of this glass, which learned potentials quenched from the melt and DFT then relaxed. One cell's values scatter about the glass's. The melts were cooled under a load, which was chosen to bring six trial glasses near their measured densities. So fast a quench leaves more disorder than a real glass has, and the composition may really crystallise or unmix. VASP then calculated the cells in r²SCAN+rVV10 at one k-point, without spin. A cell counts as relaxed if no force is over 0.15 eV/Å. A learned potential proposes how the ions follow a strain or a field, and directions in which it slides are pinned. That can leave one cell's modulus a fifth too high. The moduli are Voigt's averages, an upper bound. Neighbours are counted within 0.4 Å of the sum of their covalent radii but not across four-membered rings, and their means are over the atoms. The mean bond length averages each kind of bond's median. The formation energy is from the elements' crystals and molecules, whose runs had their own cutoff and k-meshes, with no correction. The electrons' responses are plain r²SCAN's. The spectrum is of independent electrons on a finer mesh, with the empty bands raised by HSE06's shift. Tauc's line is fitted where α is 100,000 to 400,000 per cm. The index is at 1550 nm, from that spectrum alone. The index leaves out the defects' absorption, below the Tauc gap or under 0.25 eV in r²SCAN. A nearly gapless cell's index can be a fifth from the others'.", "check_against_measurements": {"summary": "Against measurements on chalcogenide films and glasses, this method's mean error, and its root-mean-square error in a change, were: density 3% low and 4% (32 cases, and 1 with no value); Young's modulus 14% low and 20% (32 cases); index 7% high and 11% (18 cases); dielectric constant κ 4% high and 24% (8 cases, and 2 with no value); Tauc gap 22% low and 29% (27 cases). Over amorphous materials of all sorts, they were 1% high and 2% for 50 bond lengths, and 1% high and 13% for 53 coordination numbers. Between like materials the Tauc gap did no better than predicting no change. There were too few cases to judge dielectric constant κ. No formation energy or thermal conductivity was compared.", "properties": {"density": {"bar": "met", "least_change_taken_as_resolved": "10%"}, "Young's modulus": {"bar": "missed, with an error in a change of 20%, against a bar of 13% and 44% for predicting no change", "least_change_taken_as_resolved": "22%"}, "refractive index": {"bar": "missed, with an error in a change of 11%, against a bar of 3.5% and 22% for predicting no change", "least_change_taken_as_resolved": "13%"}, "mean bond length": {"bar": "missed, with an error in a change of 2.7% among films, against a bar of 2% and 22% for predicting no change", "least_change_taken_as_resolved": "4%"}, "mean coordination number": {"bar": "missed, with an error in a change of 13% (15% among films), against a bar of 10% and 69% for predicting no change", "least_change_taken_as_resolved": "17%"}}, "failed": {"Tauc gap, between like materials": "an error in a change of 29%, against a bar of 9% and 24% for predicting no change"}}, "atoms_in_the_cell": {"Ge": 19, "Sb": 34, "Se": 24, "Te": 23}, "density_g_per_cm3": 5.608, "youngs_modulus_gpa": 27.289, "mean_coordination": 2.78, "mean_bond_length_angstrom": 2.717, "formation_energy_ev_per_atom": -0.027, "bulk_modulus_gpa": 23.888, "shear_modulus_gpa": 10.419, "failures": [], "structure_from_the_learned_potential": {"cubic_cell_side_angstrom": 14.503, "positions_angstrom": {"Ge": [[4.556, 4.661, 10.34], [1.17, 6.44, 8.459], [8.362, 7.247, 8.271], [14.502, 6.717, 4.47], [0.335, 10.759, 10.612], [1.37, 2.985, 9.416], [9.955, 0.629, 11.701], [13.139, 3.34, 2.457], [1.261, 7.414, 10.947], [8.697, 7.092, 4.117], [1.31, 12.65, 2.847], [10.38, 13.706, 9.672], [7.444, 14.081, 6.255], [12.217, 12.024, 12.91], [5.544, 3.376, 6.462], [7.253, 0.547, 0.17], [8.089, 4.484, 0.713], [0.92, 7.892, 6.439], [9.266, 12.523, 5.24]], "Sb": [[13.177, 10.523, 4.402], [5.746, 10.823, 7.986], [14.493, 12.578, 8.652], [12.579, 7.754, 13.418], [8.08, 3.087, 5.376], [7.922, 9.077, 1.244], [11.817, 6.544, 1.494], [1.975, 14.217, 11.755], [4.7, 0.311, 3.05], [11.315, 14.378, 13.919], [14.027, 2.788, 5.887], [3.29, 14.257, 6.299], [6.499, 12.741, 11.563], [2.485, 3.754, 13.21], [10.863, 8.56, 3.345], [13.246, 1.931, 13.011], [4.187, 4.447, 2.594], [0.823, 4.292, 3.71], [9.1, 9.515, 13.142], [7.3, 11.947, 1.631], [13.136, 9.155, 6.986], [8.953, 4.858, 11.327], [8.547, 10.262, 8.467], [3.882, 9.972, 12.721], [11.51, 0.757, 7.684], [8.594, 12.3, 13.541], [12.054, 6.922, 5.494], [5.766, 6.572, 5.764], [11.518, 10.107, 0.144], [0.102, 8.663, 2.695], [2.646, 9.895, 5.922], [2.981, 9.065, 3.135], [6.434, 6.866, 12.85], [10.69, 0.945, 3.283]], "Se": [[3.014, 4.84, 8.328], [7.578, 0.843, 4.045], [11.468, 13.77, 5.494], [9.652, 12.183, 2.801], [13.227, 0.968, 2.515], [1.369, 1.441, 7.164], [0.837, 11.99, 5.146], [9.565, 6.227, 0.002], [3.498, 6.155, 4.485], [2.581, 9.86, 10.367], [1.998, 0.417, 3.043], [13.607, 8.704, 10.5], [5.599, 8.127, 0.485], [8.209, 12.922, 8.957], [6.878, 8.6, 4.562], [9.832, 10.376, 6.221], [4.006, 6.552, 11.847], [6.17, 4.416, 13.827], [4.131, 2.542, 4.48], [5.114, 1.687, 0.864], [13.857, 12.19, 1.709], [3.236, 11.485, 2.132], [9.122, 5.962, 6.296], [12.806, 3.941, 0.176]], "Te": [[3.614, 1.915, 10.92], [8.946, 1.86, 7.846], [5.396, 1.03, 7.76], [13.631, 4.732, 7.959], [4.344, 12.724, 13.502], [1.271, 1.162, 14.167], [13.997, 0.387, 10.353], [11.031, 3.725, 4.027], [5.71, 12.006, 5.399], [7.031, 5.009, 3.067], [0.331, 11.673, 13.09], [11.019, 2.905, 10.887], [2.839, 12.733, 8.668], [10.426, 6.787, 9.972], [4.545, 8.23, 7.744], [7.03, 4.97, 9.115], [0.881, 8.173, 13.879], [11.465, 11.448, 10.436], [1.78, 5.929, 0.77], [9.359, 2.222, 0.651], [0.356, 4.638, 11.631], [7.345, 1.176, 11.943], [6.233, 9.698, 11.201]]}}, "structure_relaxed_by_dft": {"cubic_cell_side_angstrom": 14.526, "positions_angstrom": {"Ge": [[4.579, 4.708, 10.517], [1.332, 6.533, 8.527], [8.269, 7.207, 8.325], [14.42, 6.647, 4.562], [0.339, 10.825, 10.707], [1.35, 3.08, 9.385], [10.048, 0.717, 11.628], [13.124, 3.355, 2.425], [1.277, 7.583, 11.021], [8.697, 7.069, 4.145], [1.427, 12.524, 2.76], [10.462, 13.708, 9.678], [7.388, 14.132, 6.318], [12.259, 12.106, 13.016], [5.409, 3.367, 6.282], [7.163, 0.587, 14.474], [8.075, 4.482, 0.772], [0.95, 7.936, 6.449], [9.194, 12.49, 5.233]], "Sb": [[13.239, 10.506, 4.389], [5.787, 10.95, 8.004], [14.47, 12.565, 8.644], [12.571, 7.775, 13.545], [8.034, 3.091, 5.273], [7.969, 9.067, 1.282], [11.768, 6.485, 1.557], [1.915, 14.15, 11.709], [4.785, 0.217, 2.752], [11.365, 14.523, 13.896], [13.95, 2.886, 5.984], [3.237, 14.284, 6.237], [6.509, 12.769, 11.615], [2.591, 3.525, 13.188], [10.901, 8.542, 3.479], [13.297, 2.031, 12.931], [4.119, 4.333, 2.539], [0.795, 4.279, 3.736], [9.185, 9.641, 13.24], [7.343, 11.899, 1.73], [13.198, 9.222, 7.007], [8.977, 4.784, 11.352], [8.584, 10.257, 8.443], [3.945, 9.938, 12.798], [11.542, 0.726, 7.603], [8.584, 12.43, 13.67], [12.025, 6.937, 5.68], [5.735, 6.632, 5.864], [11.579, 10.184, 0.253], [0.205, 8.592, 2.794], [2.701, 9.923, 5.903], [3.101, 8.881, 3.206], [6.52, 6.989, 12.832], [10.71, 0.882, 3.257]], "Se": [[3.125, 4.856, 8.396], [7.582, 0.806, 4.052], [11.451, 13.714, 5.461], [9.739, 12.225, 2.799], [13.227, 0.987, 2.459], [1.128, 1.372, 7.153], [0.962, 12.005, 5.097], [9.6, 6.194, 0.025], [3.495, 6.022, 4.52], [2.56, 9.848, 10.417], [2.152, 0.255, 2.924], [13.646, 8.771, 10.559], [5.601, 8.277, 0.401], [8.28, 12.895, 8.999], [6.9, 8.63, 4.683], [9.951, 10.393, 6.254], [4.096, 6.765, 11.872], [6.165, 4.561, 13.858], [4.098, 2.359, 4.394], [5.084, 1.837, 0.725], [13.916, 12.224, 1.692], [3.249, 11.227, 1.997], [8.997, 5.895, 6.323], [12.862, 4.039, 0.144]], "Te": [[3.557, 1.841, 10.94], [8.98, 1.863, 7.742], [5.284, 1.118, 7.741], [13.755, 4.842, 8.149], [4.328, 12.723, 13.532], [1.193, 1.07, 14.141], [13.958, 0.374, 10.345], [10.946, 3.738, 3.913], [5.553, 12.074, 5.386], [6.927, 5.229, 3.003], [0.352, 11.723, 13.23], [11.103, 2.998, 10.747], [2.773, 12.791, 8.659], [10.332, 6.88, 10.066], [4.556, 8.368, 7.828], [7.026, 4.875, 9.179], [0.881, 8.081, 14.016], [11.459, 11.457, 10.581], [1.82, 5.749, 0.867], [9.286, 2.168, 0.68], [0.517, 4.634, 11.653], [7.459, 1.32, 11.809], [6.291, 9.823, 11.206]]}}, "run_times": ["melt and quench on a learned NEP in LAMMPS, and an anneal on PET-MAD-S 1.6, 6 runs (100 atoms): 847 to 1,179 s each on 4 vCPUs (AMD EPYC).", "r²SCAN+rVV10 relaxation in VASP, 6 runs (100 atoms): 532 to 2,432 s each on 16 vCPUs (AMD EPYC, Intel Xeon).", "r²SCAN response to a field in VASP, with no result, 3 runs: 71 to 9,428 s each on 16 vCPUs (AMD EPYC).", "r²SCAN+rVV10 elastic constants in VASP, 6 runs (100 atoms): 881 to 1,640 s each on 16 vCPUs (AMD EPYC).", "HSE06 levels in VASP, 4 runs (100 atoms): 128 to 255 s each on 16 vCPUs (AMD EPYC).", "r²SCAN optical spectrum in VASP, 4 runs (100 atoms): 590 to 1,163 s each on 16 vCPUs (AMD EPYC).", "r²SCAN response to a field in VASP (100 atoms): 5,348 s on 16 vCPUs (AMD EPYC).", "r²SCAN+rVV10 force constants in VASP (100 atoms): 679 s on 16 vCPUs (AMD EPYC)."]}